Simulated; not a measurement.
{"material": "amorphous Ti₀.₆La₀.₄O₁.₃₁N₀.₃₃ on 4H-SiC", "family": "amorphous insulators on GaN and silicon carbide", "design": {"channel": "4H-SiC", "host": "Ti", "guest": "La", "share": 0.4, "nitrogen": 0.2}, "what": "one periodic stack of amorphous Ti₀.₆La₀.₄O₁.₃₁N₀.₃₃ and 4H-SiC(0001), with two interfaces", "formula": "La14Ti21C120H24N14O54Si120", "method": "Quenched from the melt with the learned potential PET-MAD, and partly relaxed in r²SCAN with the channel's inner planes held. The barriers use this stack's line-up, HSE06 edges for the channel, and dielectric-dependent PBE0 edges for the vibrating glass. The channel is two mirrored halves, whose backs are capped with hydrogen and face each other across a gap.", "check_against_measurements": {"summary": "Barriers for holes were compared with 18 photoemission values from three groups, mostly of simple oxides on GaN. A change of insulator within one group's values was 0.63 eV off, against 1.03 eV for predicting no change, but among the metal oxides alone it was hardly better than predicting no change. Barriers for electrons failed the same check (1.6 eV off, no better than no change), and oxynitrides, the interface's own dipole and the other properties are unchecked.", "properties": {"barrier for holes": {"bar": "missed, with an error in a change of 0.63 eV, where 0.5 was allowed and predicting no change gives 1.03", "least_change_taken_as_resolved": "0.65 eV"}}, "failed": {"barrier for electrons": "an error in a change of 1.63 eV, against a bar of 0.50 and 1.60 for predicting no change"}}, "known_limit": "Against 12 measured cases on GaN and SiC, ten of this method's conduction edges were within about 0.8 eV, as often high as low. MgO's was about 3 eV too low, and that of an oxide of Al and Ti 1.5 eV too high. So a change in the barrier for electrons between insulators was no better than predicting none.", "caveats": ["By our own rule, a cell is partly crystallised if its cations' strongest Bragg peak is over half a perfect crystal's. Glassy ones have 0.15 to 0.4 of it, and some lie between.", "The hybrid's gaps of these glasses can miss those of real films by about 2 eV either way. Silica's is 9.9 eV against a measured 8.9 (Afanas'ev and Stesmans, 2000), and MgO's barriers on GaN are 2.3 eV for holes and 0.1 for electrons, against a measured 1.2 and 2.8 (Supardan and colleagues, 2019)."], "quench_ps": 13.8, "partly_crystallised": false, "strongest_bragg_peak_of_the_cations": 0.275, "barriers_ev": {"electrons": -0.315, "holes": 1.201}, "r2scan_gap_at_one_k_point_ev": 1.034, "largest_force_left_ev_angstrom": 0.663, "structure_from_learned_potential": {"lattice_angstrom": [[9.228, 5.328, 0.0], [-9.228, 5.328, 0.0], [0.0, 0.0, 44.12]], "sites_fractional": [["Si", 0.0048, 0.5072, 0.6196], ["Si", 0.1702, 0.8376, 0.622], ["Si", 0.0014, 0.0034, 0.621], ["Si", 0.1626, 0.3332, 0.6204], ["Si", 0.3332, 0.6691, 0.6202], ["Si", 0.3331, 0.1739, 0.6225], ["Si", 0.4974, 0.5025, 0.6187], ["Si", 0.6641, 0.8363, 0.622], ["Si", 0.4979, 0.0056, 0.6229], ["Si", 0.666, 0.3376, 0.6203], ["Si", 0.8317, 0.6657, 0.6216], ["Si", 0.8282, 0.1639, 0.6224], ["C", 0.1702, 0.6727, 0.606], ["C", 0.3335, 0.0064, 0.6078], ["C", 0.1671, 0.1695, 0.6066], ["C", 0.3301, 0.5007, 0.6063], ["C", 0.5001, 0.8386, 0.6075], ["C", 0.499, 0.3365, 0.6062], ["C", 0.6666, 0.6704, 0.6072], ["C", 0.8316, 0.0004, 0.6075], ["C", 0.6653, 0.1688, 0.6074], ["C", 0.8338, 0.5026, 0.6065], ["C", 0.9997, 0.8332, 0.6081], ["C", 0.9958, 0.3326, 0.6074], ["Si", 0.1676, 0.6683, 0.5638], ["Si", 0.3335, 0.0013, 0.5647], ["Si", 0.167, 0.167, 0.5641], ["Si", 0.3324, 0.4998, 0.5636], ["Si", 0.5002, 0.8349, 0.5644], ["Si", 0.4994, 0.3332, 0.5637], ["Si", 0.6671, 0.6678, 0.5641], ["Si", 0.8326, 0.9999, 0.5644], ["Si", 0.6663, 0.1667, 0.5644], ["Si", 0.8333, 0.5006, 0.5639], ["Si", 0.0, 0.8329, 0.5646], ["Si", 0.9986, 0.3324, 0.5643], ["C", 0.1667, 0.5, 0.5499], ["C", 0.3333, 0.8333, 0.5499], ["C", 0.1667, 1.0, 0.5499], ["C", 0.3333, 0.3333, 0.5499], ["C", 0.5, 0.6667, 0.5499], ["C", 0.5, 0.1667, 0.5499], ["C", 0.6667, 0.5, 0.5499], ["C", 0.8333, 0.8333, 0.5499], ["C", 0.6667, 1.0, 0.5499], ["C", 0.8333, 0.3333, 0.5499], ["C", 0.0, 0.6667, 0.5499], ["C", 0.0, 0.1667, 0.5499], ["Si", 0.1667, 0.5, 0.507], ["Si", 0.3333, 0.8333, 0.507], ["Si", 0.1667, 1.0, 0.507], ["Si", 0.3333, 0.3333, 0.507], ["Si", 0.5, 0.6667, 0.507], ["Si", 0.5, 0.1667, 0.507], ["Si", 0.6667, 0.5, 0.507], ["Si", 0.8333, 0.8333, 0.507], ["Si", 0.6667, 1.0, 0.507], ["Si", 0.8333, 0.3333, 0.507], ["Si", 0.0, 0.6667, 0.507], ["Si", 0.0, 0.1667, 0.507], ["C", 0.1667, 0.6667, 0.4927], ["C", 0.3333, 0.0, 0.4927], ["C", 0.1667, 0.1667, 0.4927], ["C", 0.3333, 0.5, 0.4927], ["C", 0.5, 0.8333, 0.4927], ["C", 0.5, 0.3333, 0.4927], ["C", 0.6667, 0.6667, 0.4927], ["C", 0.8333, 0.0, 0.4927], ["C", 0.6667, 0.1667, 0.4927], ["C", 0.8333, 0.5, 0.4927], ["C", 0.0, 0.8333, 0.4927], ["C", 0.0, 0.3333, 0.4927], ["Si", 0.1667, 0.6667, 0.4499], ["Si", 0.3333, 0.0, 0.4499], ["Si", 0.1667, 0.1667, 0.4499], ["Si", 0.3333, 0.5, 0.4499], ["Si", 0.5, 0.8333, 0.4499], ["Si", 0.5, 0.3333, 0.4499], ["Si", 0.6667, 0.6667, 0.4499], ["Si", 0.8333, 0.0, 0.4499], ["Si", 0.6667, 0.1667, 0.4499], ["Si", 0.8333, 0.5, 0.4499], ["Si", 0.0, 0.8333, 0.4499], ["Si", 0.0, 0.3333, 0.4499], ["C", 1.0, 0.5, 0.4358], ["C", 0.1667, 0.8333, 0.4358], ["C", 0.0, 0.0, 0.4358], ["C", 0.1667, 0.3333, 0.4358], ["C", 0.3333, 0.6667, 0.4358], ["C", 0.3333, 0.1667, 0.4358], ["C", 0.5, 0.5, 0.4358], ["C", 0.6667, 0.8333, 0.4358], ["C", 0.5, 1.0, 0.4358], ["C", 0.6667, 0.3333, 0.4358], ["C", 0.8333, 0.6667, 0.4358], ["C", 0.8333, 0.1667, 0.4358], ["Si", 1.0, 0.5, 0.3929], ["Si", 0.1667, 0.8333, 0.3929], ["Si", 0.0, 0.0, 0.3929], ["Si", 0.1667, 0.3333, 0.3929], ["Si", 0.3333, 0.6667, 0.3929], ["Si", 0.3333, 0.1667, 0.3929], ["Si", 0.5, 0.5, 0.3929], ["Si", 0.6667, 0.8333, 0.3929], ["Si", 0.5, 1.0, 0.3929], ["Si", 0.6667, 0.3333, 0.3929], ["Si", 0.8333, 0.6667, 0.3929], ["Si", 0.8333, 0.1667, 0.3929], ["C", 0.1667, 0.6667, 0.3786], ["C", 0.3333, 0.0, 0.3786], ["C", 0.1667, 0.1667, 0.3786], ["C", 0.3333, 0.5, 0.3786], ["C", 0.5, 0.8333, 0.3786], ["C", 0.5, 0.3333, 0.3786], ["C", 0.6667, 0.6667, 0.3786], ["C", 0.8333, 0.0, 0.3786], ["C", 0.6667, 0.1667, 0.3786], ["C", 0.8333, 0.5, 0.3786], ["C", 0.0, 0.8333, 0.3786], ["C", 0.0, 0.3333, 0.3786], ["H", 0.1667, 0.6667, 0.3543], ["H", 0.3333, 0.0, 0.3543], ["H", 0.1667, 0.1667, 0.3543], ["H", 0.3333, 0.5, 0.3543], ["H", 0.5, 0.8333, 0.3543], ["H", 0.5, 0.3333, 0.3543], ["H", 0.6667, 0.6667, 0.3543], ["H", 0.8333, 0.0, 0.3543], ["H", 0.6667, 0.1667, 0.3543], ["H", 0.8333, 0.5, 0.3543], ["H", 0.0, 0.8333, 0.3543], ["H", 0.0, 0.3333, 0.3543], ["Si", 0.0008, 0.501, 0.0002], ["Si", 0.1668, 0.8322, 0.9992], ["Si", 0.9999, 0.9973, 0.9992], ["Si", 0.1681, 0.3329, 0.0015], ["Si", 0.3344, 0.6629, 0.9993], ["Si", 0.3316, 0.1666, 0.0014], ["Si", 0.4997, 0.4992, 0.0], ["Si", 0.6679, 0.8364, 0.9994], ["Si", 0.4984, 0.9999, 0.0001], ["Si", 0.6697, 0.3345, 0.9985], ["Si", 0.835, 0.6654, 0.0002], ["Si", 0.8393, 0.1709, 0.9995], ["C", 0.1691, 0.6671, 0.0135], ["C", 0.3328, 0.9998, 0.0144], ["C", 0.1652, 0.1651, 0.0147], ["C", 0.3343, 0.4987, 0.015], ["C", 0.4997, 0.8332, 0.0134], ["C", 0.5018, 0.3328, 0.0134], ["C", 0.6678, 0.668, 0.0132], ["C", 0.8347, 0.0014, 0.0135], ["C", 0.6683, 0.1667, 0.013], ["C", 0.8332, 0.4992, 0.0145], ["C", 0.0003, 0.8319, 0.0142], ["C", 0.0026, 0.3352, 0.0148], ["Si", 0.1671, 0.6668, 0.0567], ["Si", 0.333, 0.9997, 0.0571], ["Si", 0.1661, 0.1662, 0.0573], ["Si", 0.3333, 0.4998, 0.0574], ["Si", 0.4998, 0.8333, 0.0567], ["Si", 0.5006, 0.3333, 0.0568], ["Si", 0.667, 0.6672, 0.0567], ["Si", 0.8335, 0.0002, 0.0567], ["Si", 0.667, 0.1669, 0.0565], ["Si", 0.8332, 0.4998, 0.0571], ["Si", 0.0001, 0.833, 0.0569], ["Si", 0.0004, 0.3337, 0.0573], ["C", 0.1667, 0.5, 0.0712], ["C", 0.3333, 0.8333, 0.0712], ["C", 0.1667, 1.0, 0.0712], ["C", 0.3333, 0.3333, 0.0712], ["C", 0.5, 0.6667, 0.0712], ["C", 0.5, 0.1667, 0.0712], ["C", 0.6667, 0.5, 0.0712], ["C", 0.8333, 0.8333, 0.0712], ["C", 0.6667, 1.0, 0.0712], ["C", 0.8333, 0.3333, 0.0712], ["C", 0.0, 0.6667, 0.0712], ["C", 0.0, 0.1667, 0.0712], ["Si", 0.1667, 0.5, 0.1141], ["Si", 0.3333, 0.8333, 0.1141], ["Si", 0.1667, 1.0, 0.1141], ["Si", 0.3333, 0.3333, 0.1141], ["Si", 0.5, 0.6667, 0.1141], ["Si", 0.5, 0.1667, 0.1141], ["Si", 0.6667, 0.5, 0.1141], ["Si", 0.8333, 0.8333, 0.1141], ["Si", 0.6667, 1.0, 0.1141], ["Si", 0.8333, 0.3333, 0.1141], ["Si", 0.0, 0.6667, 0.1141], ["Si", 0.0, 0.1667, 0.1141], ["C", 0.1667, 0.6667, 0.1284], ["C", 0.3333, 0.0, 0.1284], ["C", 0.1667, 0.1667, 0.1284], ["C", 0.3333, 0.5, 0.1284], ["C", 0.5, 0.8333, 0.1284], ["C", 0.5, 0.3333, 0.1284], ["C", 0.6667, 0.6667, 0.1284], ["C", 0.8333, 0.0, 0.1284], ["C", 0.6667, 0.1667, 0.1284], ["C", 0.8333, 0.5, 0.1284], ["C", 0.0, 0.8333, 0.1284], ["C", 0.0, 0.3333, 0.1284], ["Si", 0.1667, 0.6667, 0.1712], ["Si", 0.3333, 0.0, 0.1712], ["Si", 0.1667, 0.1667, 0.1712], ["Si", 0.3333, 0.5, 0.1712], ["Si", 0.5, 0.8333, 0.1712], ["Si", 0.5, 0.3333, 0.1712], ["Si", 0.6667, 0.6667, 0.1712], ["Si", 0.8333, 0.0, 0.1712], ["Si", 0.6667, 0.1667, 0.1712], ["Si", 0.8333, 0.5, 0.1712], ["Si", 0.0, 0.8333, 0.1712], ["Si", 0.0, 0.3333, 0.1712], ["C", 1.0, 0.5, 0.1854], ["C", 0.1667, 0.8333, 0.1854], ["C", 0.0, 0.0, 0.1854], ["C", 0.1667, 0.3333, 0.1854], ["C", 0.3333, 0.6667, 0.1854], ["C", 0.3333, 0.1667, 0.1854], ["C", 0.5, 0.5, 0.1854], ["C", 0.6667, 0.8333, 0.1854], ["C", 0.5, 1.0, 0.1854], ["C", 0.6667, 0.3333, 0.1854], ["C", 0.8333, 0.6667, 0.1854], ["C", 0.8333, 0.1667, 0.1854], ["Si", 1.0, 0.5, 0.2283], ["Si", 0.1667, 0.8333, 0.2283], ["Si", 0.0, 0.0, 0.2283], ["Si", 0.1667, 0.3333, 0.2283], ["Si", 0.3333, 0.6667, 0.2283], ["Si", 0.3333, 0.1667, 0.2283], ["Si", 0.5, 0.5, 0.2283], ["Si", 0.6667, 0.8333, 0.2283], ["Si", 0.5, 1.0, 0.2283], ["Si", 0.6667, 0.3333, 0.2283], ["Si", 0.8333, 0.6667, 0.2283], ["Si", 0.8333, 0.1667, 0.2283], ["C", 0.1667, 0.6667, 0.2426], ["C", 0.3333, 0.0, 0.2426], ["C", 0.1667, 0.1667, 0.2426], ["C", 0.3333, 0.5, 0.2426], ["C", 0.5, 0.8333, 0.2426], ["C", 0.5, 0.3333, 0.2426], ["C", 0.6667, 0.6667, 0.2426], ["C", 0.8333, 0.0, 0.2426], ["C", 0.6667, 0.1667, 0.2426], ["C", 0.8333, 0.5, 0.2426], ["C", 0.0, 0.8333, 0.2426], ["C", 0.0, 0.3333, 0.2426], ["H", 0.1667, 0.6667, 0.2668], ["H", 0.3333, 0.0, 0.2668], ["H", 0.1667, 0.1667, 0.2668], ["H", 0.3333, 0.5, 0.2668], ["H", 0.5, 0.8333, 0.2668], ["H", 0.5, 0.3333, 0.2668], ["H", 0.6667, 0.6667, 0.2668], ["H", 0.8333, 0.0, 0.2668], ["H", 0.6667, 0.1667, 0.2668], ["H", 0.8333, 0.5, 0.2668], ["H", 0.0, 0.8333, 0.2668], ["H", 0.0, 0.3333, 0.2668], ["O", 0.0979, 0.0627, 0.8462], ["Ti", 0.6358, 0.4983, 0.6808], ["N", 0.6962, 0.4386, 0.8998], ["N", 0.1691, 0.8395, 0.9602], ["N", 0.4625, 0.8153, 0.7067], ["O", 0.7852, 0.132, 0.7836], ["La", 0.5556, 0.1397, 0.7613], ["Ti", 0.4729, 0.6659, 0.6861], ["N", 0.5685, 0.363, 0.7134], ["O", 0.88, 0.3533, 0.9116], ["O", 0.6693, 0.1505, 0.7126], ["O", 0.7776, 0.9748, 0.7181], ["N", 0.6692, 0.5761, 0.7703], ["N", 0.0067, 0.9927, 0.9605], ["O", 0.0229, 0.1885, 0.912], ["O", 0.7373, 0.2746, 0.8508], ["O", 0.3436, 0.4854, 0.7053], ["Ti", 0.9896, 0.0802, 0.8176], ["N", 0.4188, 0.293, 0.7726], ["La", 0.2463, 0.6218, 0.7446], ["O", 0.4904, 0.4972, 0.9631], ["La", 0.1565, 0.3296, 0.8709], ["O", 0.9615, 0.6563, 0.9099], ["O", 0.0068, 0.0094, 0.6572], ["O", 0.4645, 0.8435, 0.7763], ["O", 0.1412, 0.1715, 0.7154], ["O", 0.1901, 0.4785, 0.9145], ["La", 0.8738, 0.3698, 0.688], ["N", 0.4577, 0.1162, 0.9083], ["O", 0.8432, 0.6598, 0.9624], ["O", 0.8139, 0.6505, 0.6597], ["Ti", 0.4931, 0.3087, 0.9024], ["La", 0.6745, 0.1183, 0.9243], ["O", 0.3201, 0.1617, 0.9634], ["N", 0.3445, 0.1988, 0.6622], ["Ti", 0.3419, 0.8418, 0.8046], ["O", 0.341, 0.0101, 0.793], ["La", 0.8904, 0.858, 0.6939], ["O", 0.1574, 0.3259, 0.6579], ["O", 0.4421, 0.2783, 0.8629], ["O", 0.8514, 0.8983, 0.8111], ["La", 0.593, 0.4415, 0.824], ["Ti", 0.0159, 0.8328, 0.9359], ["O", 0.6341, 0.6506, 0.708], ["Ti", 0.8394, 0.4347, 0.8744], ["Ti", 0.2589, 0.295, 0.6866], ["O", 0.3699, 0.0446, 0.7151], ["La", 0.3082, 0.0235, 0.8615], ["O", 0.2753, 0.6493, 0.8261], ["O", 0.9358, 0.8448, 0.7474], ["N", 0.9935, 0.4937, 0.9613], ["O", 0.6442, 0.6662, 0.8442], ["Ti", 0.6677, 0.7905, 0.9231], ["O", 0.6681, 0.8473, 0.9621], ["O", 0.683, 0.3452, 0.9612], ["La", 0.9522, 0.1982, 0.7432], ["O", 0.3278, 0.3277, 0.9147], ["Ti", 0.3566, 0.5092, 0.9371], ["O", 0.0431, 0.4864, 0.8635], ["O", 0.1695, 0.3299, 0.9633], ["Ti", 0.6424, 0.9936, 0.6895], ["Ti", 0.0871, 0.6084, 0.8317], ["O", 0.6403, 0.9081, 0.898], ["O", 0.6539, 0.834, 0.6603], ["N", 0.4978, 0.0173, 0.6626], ["O", 0.8335, 0.812, 0.9096], ["O", 0.4491, 0.9207, 0.8399], ["O", 0.1737, 0.7752, 0.7198], ["La", 0.9023, 0.5633, 0.7662], ["N", 0.6575, 0.3494, 0.6591], ["O", 0.4878, 0.0047, 0.9625], ["O", 0.1854, 0.8431, 0.659], ["O", 0.3679, 0.5057, 0.7647], ["O", 0.7104, 0.3337, 0.7913], ["Ti", 0.0229, 0.365, 0.9387], ["O", 0.9865, 0.4443, 0.8023], ["Ti", 0.4946, 0.1896, 0.684], ["Ti", 0.2902, 0.3412, 0.7883], ["O", 0.145, 0.7198, 0.784], ["O", 0.8613, 0.5631, 0.8408], ["O", 0.4957, 0.5087, 0.6567], ["O", 0.3435, 0.6673, 0.6571], ["O", 0.9474, 0.2059, 0.8358], ["Ti", 0.8411, 0.5073, 0.9368], ["O", 0.8094, 0.148, 0.6599], ["O", 0.0999, 0.1685, 0.7819], ["O", 0.1294, 0.793, 0.8433], ["N", 0.9929, 0.4342, 0.7355], ["Ti", 0.325, 0.0145, 0.9416], ["O", 0.4974, 0.6278, 0.9085], ["N", 0.1622, 0.9933, 0.913], ["O", 0.3408, 0.6419, 0.9626], ["La", 0.1791, 0.988, 0.7536], ["Ti", 0.5176, 0.4634, 0.7462], ["Ti", 0.312, 0.8709, 0.6912], ["O", 0.8575, 0.1883, 0.9624], ["La", 0.7052, 0.8117, 0.7667], ["O", 0.3322, 0.4017, 0.8265], ["Ti", 0.8299, 0.2753, 0.8136], ["La", 0.8974, 0.7848, 0.86], ["O", 0.0205, 0.5231, 0.6557], ["Ti", 0.1364, 0.1423, 0.9353], ["La", 0.4837, 0.7299, 0.8593]]}, "structure_after_r2scan": {"lattice_angstrom": [[9.228, 5.328, 0.0], [-9.228, 5.328, 0.0], [0.0, 0.0, 44.12]], "sites_fractional": [["Si", 0.0041, 0.5089, 0.6198], ["Si", 0.1702, 0.8356, 0.6219], ["Si", 0.0013, 0.0019, 0.6209], ["Si", 0.1646, 0.3324, 0.6216], ["Si", 0.3337, 0.6692, 0.6217], ["Si", 0.3333, 0.1697, 0.6217], ["Si", 0.4976, 0.4994, 0.619], ["Si", 0.665, 0.8338, 0.6213], ["Si", 0.4994, 0.002, 0.6223], ["Si", 0.668, 0.3361, 0.6211], ["Si", 0.8313, 0.6632, 0.6213], ["Si", 0.8282, 0.1598, 0.6214], ["C", 0.1713, 0.6714, 0.6062], ["C", 0.3338, 0.003, 0.6074], ["C", 0.1672, 0.1687, 0.6068], ["C", 0.3308, 0.5007, 0.6073], ["C", 0.5, 0.8352, 0.6073], ["C", 0.5004, 0.3345, 0.6064], ["C", 0.6658, 0.6674, 0.6072], ["C", 0.8322, 0.9978, 0.6068], ["C", 0.6662, 0.1674, 0.6073], ["C", 0.8335, 0.5009, 0.6062], ["C", 1.0, 0.8319, 0.6082], ["C", 0.9972, 0.3327, 0.6085], ["Si", 0.1681, 0.668, 0.5639], ["Si", 0.3335, 0.0006, 0.5645], ["Si", 0.1671, 0.1671, 0.5642], ["Si", 0.3325, 0.5, 0.5642], ["Si", 0.4999, 0.8339, 0.5644], ["Si", 0.5, 0.333, 0.5639], ["Si", 0.6668, 0.6671, 0.5641], ["Si", 0.8327, 0.9994, 0.5641], ["Si", 0.6663, 0.1666, 0.5644], ["Si", 0.833, 0.5, 0.5639], ["Si", 0.0001, 0.8326, 0.5646], ["Si", 0.9991, 0.3326, 0.5646], ["C", 0.1667, 0.5, 0.5499], ["C", 0.3333, 0.8333, 0.5499], ["C", 0.1667, 1.0, 0.5499], ["C", 0.3333, 0.3333, 0.5499], ["C", 0.5, 0.6667, 0.5499], ["C", 0.5, 0.1667, 0.5499], ["C", 0.6667, 0.5, 0.5499], ["C", 0.8333, 0.8333, 0.5499], ["C", 0.6667, 1.0, 0.5499], ["C", 0.8333, 0.3333, 0.5499], ["C", 0.0, 0.6667, 0.5499], ["C", 0.0, 0.1667, 0.5499], ["Si", 0.1667, 0.5, 0.507], ["Si", 0.3333, 0.8333, 0.507], ["Si", 0.1667, 1.0, 0.507], ["Si", 0.3333, 0.3333, 0.507], ["Si", 0.5, 0.6667, 0.507], ["Si", 0.5, 0.1667, 0.507], ["Si", 0.6667, 0.5, 0.507], ["Si", 0.8333, 0.8333, 0.507], ["Si", 0.6667, 1.0, 0.507], ["Si", 0.8333, 0.3333, 0.507], ["Si", 0.0, 0.6667, 0.507], ["Si", 0.0, 0.1667, 0.507], ["C", 0.1667, 0.6667, 0.4927], ["C", 0.3333, 0.0, 0.4927], ["C", 0.1667, 0.1667, 0.4927], ["C", 0.3333, 0.5, 0.4927], ["C", 0.5, 0.8333, 0.4927], ["C", 0.5, 0.3333, 0.4927], ["C", 0.6667, 0.6667, 0.4927], ["C", 0.8333, 0.0, 0.4927], ["C", 0.6667, 0.1667, 0.4927], ["C", 0.8333, 0.5, 0.4927], ["C", 0.0, 0.8333, 0.4927], ["C", 0.0, 0.3333, 0.4927], ["Si", 0.1667, 0.6667, 0.4499], ["Si", 0.3333, 0.0, 0.4499], ["Si", 0.1667, 0.1667, 0.4499], ["Si", 0.3333, 0.5, 0.4499], ["Si", 0.5, 0.8333, 0.4499], ["Si", 0.5, 0.3333, 0.4499], ["Si", 0.6667, 0.6667, 0.4499], ["Si", 0.8333, 0.0, 0.4499], ["Si", 0.6667, 0.1667, 0.4499], ["Si", 0.8333, 0.5, 0.4499], ["Si", 0.0, 0.8333, 0.4499], ["Si", 0.0, 0.3333, 0.4499], ["C", 1.0, 0.5, 0.4358], ["C", 0.1667, 0.8333, 0.4358], ["C", 0.0, 0.0, 0.4358], ["C", 0.1667, 0.3333, 0.4358], ["C", 0.3333, 0.6667, 0.4358], ["C", 0.3333, 0.1667, 0.4358], ["C", 0.5, 0.5, 0.4358], ["C", 0.6667, 0.8333, 0.4358], ["C", 0.5, 1.0, 0.4358], ["C", 0.6667, 0.3333, 0.4358], ["C", 0.8333, 0.6667, 0.4358], ["C", 0.8333, 0.1667, 0.4358], ["Si", 1.0, 0.5, 0.3929], ["Si", 0.1667, 0.8333, 0.3929], ["Si", 0.0, 0.0, 0.3929], ["Si", 0.1667, 0.3333, 0.3929], ["Si", 0.3333, 0.6667, 0.3929], ["Si", 0.3333, 0.1667, 0.3929], ["Si", 0.5, 0.5, 0.3929], ["Si", 0.6667, 0.8333, 0.3929], ["Si", 0.5, 1.0, 0.3929], ["Si", 0.6667, 0.3333, 0.3929], ["Si", 0.8333, 0.6667, 0.3929], ["Si", 0.8333, 0.1667, 0.3929], ["C", 0.1667, 0.6667, 0.3786], ["C", 0.3333, 0.0, 0.3786], ["C", 0.1667, 0.1667, 0.3786], ["C", 0.3333, 0.5, 0.3786], ["C", 0.5, 0.8333, 0.3786], ["C", 0.5, 0.3333, 0.3786], ["C", 0.6667, 0.6667, 0.3786], ["C", 0.8333, 0.0, 0.3786], ["C", 0.6667, 0.1667, 0.3786], ["C", 0.8333, 0.5, 0.3786], ["C", 0.0, 0.8333, 0.3786], ["C", 0.0, 0.3333, 0.3786], ["H", 0.1667, 0.6667, 0.3543], ["H", 0.3333, 0.0, 0.3543], ["H", 0.1667, 0.1667, 0.3543], ["H", 0.3333, 0.5, 0.3543], ["H", 0.5, 0.8333, 0.3543], ["H", 0.5, 0.3333, 0.3543], ["H", 0.6667, 0.6667, 0.3543], ["H", 0.8333, 0.0, 0.3543], ["H", 0.6667, 0.1667, 0.3543], ["H", 0.8333, 0.5, 0.3543], ["H", 0.0, 0.8333, 0.3543], ["H", 0.0, 0.3333, 0.3543], ["Si", 0.9996, 0.4994, 0.0001], ["Si", 0.1659, 0.8304, 0.9997], ["Si", 0.9988, 0.996, 0.9993], ["Si", 0.1674, 0.3313, 0.0013], ["Si", 0.3336, 0.6613, 0.9992], ["Si", 0.3313, 0.1661, 0.0013], ["Si", 0.4991, 0.4989, 0.9994], ["Si", 0.6667, 0.8361, 0.9991], ["Si", 0.4973, 0.9986, 0.0006], ["Si", 0.6689, 0.3334, 0.9987], ["Si", 0.834, 0.6631, 0.0004], ["Si", 0.8381, 0.1688, 0.9997], ["C", 0.1685, 0.6653, 0.0136], ["C", 0.3321, 0.9994, 0.0147], ["C", 0.1649, 0.1643, 0.0147], ["C", 0.3336, 0.4973, 0.0148], ["C", 0.4986, 0.8317, 0.0135], ["C", 0.5012, 0.3328, 0.0133], ["C", 0.6671, 0.6675, 0.0128], ["C", 0.8336, 0.9999, 0.0136], ["C", 0.6676, 0.1656, 0.0132], ["C", 0.8326, 0.4978, 0.0148], ["C", 0.9992, 0.8304, 0.0144], ["C", 0.002, 0.3338, 0.0147], ["Si", 0.167, 0.6663, 0.0567], ["Si", 0.3328, 0.9996, 0.0572], ["Si", 0.166, 0.1661, 0.0573], ["Si", 0.3332, 0.4994, 0.0572], ["Si", 0.4995, 0.8328, 0.0567], ["Si", 0.5005, 0.3334, 0.0567], ["Si", 0.6667, 0.667, 0.0565], ["Si", 0.8334, 0.9999, 0.0567], ["Si", 0.667, 0.1667, 0.0566], ["Si", 0.8332, 0.4994, 0.0571], ["Si", 0.9998, 0.8327, 0.057], ["Si", 0.0004, 0.3335, 0.0572], ["C", 0.1667, 0.5, 0.0712], ["C", 0.3333, 0.8333, 0.0712], ["C", 0.1667, 1.0, 0.0712], ["C", 0.3333, 0.3333, 0.0712], ["C", 0.5, 0.6667, 0.0712], ["C", 0.5, 0.1667, 0.0712], ["C", 0.6667, 0.5, 0.0712], ["C", 0.8333, 0.8333, 0.0712], ["C", 0.6667, 1.0, 0.0712], ["C", 0.8333, 0.3333, 0.0712], ["C", 0.0, 0.6667, 0.0712], ["C", 0.0, 0.1667, 0.0712], ["Si", 0.1667, 0.5, 0.1141], ["Si", 0.3333, 0.8333, 0.1141], ["Si", 0.1667, 1.0, 0.1141], ["Si", 0.3333, 0.3333, 0.1141], ["Si", 0.5, 0.6667, 0.1141], ["Si", 0.5, 0.1667, 0.1141], ["Si", 0.6667, 0.5, 0.1141], ["Si", 0.8333, 0.8333, 0.1141], ["Si", 0.6667, 1.0, 0.1141], ["Si", 0.8333, 0.3333, 0.1141], ["Si", 0.0, 0.6667, 0.1141], ["Si", 0.0, 0.1667, 0.1141], ["C", 0.1667, 0.6667, 0.1284], ["C", 0.3333, 0.0, 0.1284], ["C", 0.1667, 0.1667, 0.1284], ["C", 0.3333, 0.5, 0.1284], ["C", 0.5, 0.8333, 0.1284], ["C", 0.5, 0.3333, 0.1284], ["C", 0.6667, 0.6667, 0.1284], ["C", 0.8333, 0.0, 0.1284], ["C", 0.6667, 0.1667, 0.1284], ["C", 0.8333, 0.5, 0.1284], ["C", 0.0, 0.8333, 0.1284], ["C", 0.0, 0.3333, 0.1284], ["Si", 0.1667, 0.6667, 0.1712], ["Si", 0.3333, 0.0, 0.1712], ["Si", 0.1667, 0.1667, 0.1712], ["Si", 0.3333, 0.5, 0.1712], ["Si", 0.5, 0.8333, 0.1712], ["Si", 0.5, 0.3333, 0.1712], ["Si", 0.6667, 0.6667, 0.1712], ["Si", 0.8333, 0.0, 0.1712], ["Si", 0.6667, 0.1667, 0.1712], ["Si", 0.8333, 0.5, 0.1712], ["Si", 0.0, 0.8333, 0.1712], ["Si", 0.0, 0.3333, 0.1712], ["C", 1.0, 0.5, 0.1854], ["C", 0.1667, 0.8333, 0.1854], ["C", 0.0, 0.0, 0.1854], ["C", 0.1667, 0.3333, 0.1854], ["C", 0.3333, 0.6667, 0.1854], ["C", 0.3333, 0.1667, 0.1854], ["C", 0.5, 0.5, 0.1854], ["C", 0.6667, 0.8333, 0.1854], ["C", 0.5, 1.0, 0.1854], ["C", 0.6667, 0.3333, 0.1854], ["C", 0.8333, 0.6667, 0.1854], ["C", 0.8333, 0.1667, 0.1854], ["Si", 1.0, 0.5, 0.2283], ["Si", 0.1667, 0.8333, 0.2283], ["Si", 0.0, 0.0, 0.2283], ["Si", 0.1667, 0.3333, 0.2283], ["Si", 0.3333, 0.6667, 0.2283], ["Si", 0.3333, 0.1667, 0.2283], ["Si", 0.5, 0.5, 0.2283], ["Si", 0.6667, 0.8333, 0.2283], ["Si", 0.5, 1.0, 0.2283], ["Si", 0.6667, 0.3333, 0.2283], ["Si", 0.8333, 0.6667, 0.2283], ["Si", 0.8333, 0.1667, 0.2283], ["C", 0.1667, 0.6667, 0.2426], ["C", 0.3333, 0.0, 0.2426], ["C", 0.1667, 0.1667, 0.2426], ["C", 0.3333, 0.5, 0.2426], ["C", 0.5, 0.8333, 0.2426], ["C", 0.5, 0.3333, 0.2426], ["C", 0.6667, 0.6667, 0.2426], ["C", 0.8333, 0.0, 0.2426], ["C", 0.6667, 0.1667, 0.2426], ["C", 0.8333, 0.5, 0.2426], ["C", 0.0, 0.8333, 0.2426], ["C", 0.0, 0.3333, 0.2426], ["H", 0.1667, 0.6667, 0.2668], ["H", 0.3333, 0.0, 0.2668], ["H", 0.1667, 0.1667, 0.2668], ["H", 0.3333, 0.5, 0.2668], ["H", 0.5, 0.8333, 0.2668], ["H", 0.5, 0.3333, 0.2668], ["H", 0.6667, 0.6667, 0.2668], ["H", 0.8333, 0.0, 0.2668], ["H", 0.6667, 0.1667, 0.2668], ["H", 0.8333, 0.5, 0.2668], ["H", 0.0, 0.8333, 0.2668], ["H", 0.0, 0.3333, 0.2668], ["O", 0.0465, 0.9932, 0.8462], ["Ti", 0.6329, 0.4882, 0.6811], ["N", 0.6895, 0.419, 0.8995], ["N", 0.1665, 0.8367, 0.9608], ["N", 0.4901, 0.8164, 0.709], ["O", 0.7796, 0.1249, 0.7808], ["La", 0.5666, 0.1526, 0.7574], ["Ti", 0.4919, 0.6717, 0.6868], ["N", 0.5321, 0.3444, 0.7121], ["O", 0.8739, 0.3458, 0.9123], ["O", 0.6717, 0.1527, 0.7093], ["O", 0.7996, 0.9851, 0.7164], ["N", 0.597, 0.5502, 0.7682], ["N", 0.0051, 0.9918, 0.9607], ["O", 0.0225, 0.1877, 0.9111], ["O", 0.7273, 0.2385, 0.8495], ["O", 0.3639, 0.4877, 0.7101], ["Ti", 0.9438, 0.0303, 0.8195], ["N", 0.3943, 0.2494, 0.7736], ["La", 0.2511, 0.6019, 0.7455], ["O", 0.4895, 0.4988, 0.9624], ["La", 0.1594, 0.3382, 0.8701], ["O", 0.9572, 0.6557, 0.9108], ["O", 0.0046, 0.0083, 0.6571], ["O", 0.4541, 0.7671, 0.7837], ["O", 0.1612, 0.167, 0.7145], ["O", 0.1843, 0.4765, 0.9148], ["La", 0.8955, 0.3596, 0.6858], ["N", 0.4487, 0.1032, 0.9085], ["O", 0.8435, 0.654, 0.963], ["O", 0.8112, 0.6465, 0.6588], ["Ti", 0.4861, 0.2952, 0.9007], ["La", 0.6701, 0.1116, 0.9255], ["O", 0.3192, 0.1599, 0.9634], ["N", 0.3447, 0.1872, 0.6611], ["Ti", 0.3397, 0.8195, 0.8037], ["O", 0.3605, 0.974, 0.7813], ["La", 0.8986, 0.8486, 0.6928], ["O", 0.1668, 0.3298, 0.6594], ["O", 0.4332, 0.2534, 0.8616], ["O", 0.7661, 0.8723, 0.816], ["La", 0.5729, 0.4192, 0.8214], ["Ti", 0.0118, 0.8304, 0.9376], ["O", 0.6519, 0.658, 0.7045], ["Ti", 0.8204, 0.4, 0.8721], ["Ti", 0.2768, 0.2915, 0.6861], ["O", 0.3731, 0.0272, 0.7124], ["La", 0.2841, 0.9992, 0.8639], ["O", 0.2735, 0.6287, 0.8343], ["O", 0.9313, 0.7921, 0.746], ["N", 0.9907, 0.4895, 0.9612], ["O", 0.6336, 0.6204, 0.8494], ["Ti", 0.6557, 0.7861, 0.923], ["O", 0.6635, 0.8505, 0.9617], ["O", 0.6816, 0.3425, 0.9614], ["La", 0.9739, 0.2025, 0.7447], ["O", 0.3261, 0.3245, 0.9134], ["Ti", 0.3539, 0.509, 0.936], ["O", 0.0229, 0.4598, 0.8644], ["O", 0.1675, 0.3261, 0.9631], ["Ti", 0.6591, 0.9951, 0.6887], ["Ti", 0.0866, 0.589, 0.8332], ["O", 0.6468, 0.9123, 0.8968], ["O", 0.6559, 0.8313, 0.6595], ["N", 0.5011, 0.0077, 0.6618], ["O", 0.8197, 0.7965, 0.9125], ["O", 0.4329, 0.9169, 0.8383], ["O", 0.1932, 0.7574, 0.7186], ["La", 0.9041, 0.5528, 0.7663], ["N", 0.6643, 0.3449, 0.6605], ["O", 0.483, 0.0025, 0.9633], ["O", 0.1881, 0.8405, 0.6591], ["O", 0.247, 0.3876, 0.7631], ["O", 0.7137, 0.3338, 0.7906], ["Ti", 0.0191, 0.3602, 0.9385], ["O", 0.9893, 0.4284, 0.8024], ["Ti", 0.4934, 0.1751, 0.6829], ["Ti", 0.246, 0.2641, 0.7911], ["O", 0.147, 0.6972, 0.7861], ["O", 0.8449, 0.5299, 0.84], ["O", 0.4921, 0.4985, 0.6572], ["O", 0.345, 0.6784, 0.6594], ["O", 0.9531, 0.1936, 0.8331], ["Ti", 0.8378, 0.4996, 0.9363], ["O", 0.8108, 0.1373, 0.6588], ["O", 0.0626, 0.089, 0.7835], ["O", 0.1144, 0.7662, 0.8447], ["N", 0.9885, 0.4287, 0.7355], ["Ti", 0.3218, 0.0102, 0.9425], ["O", 0.4869, 0.6294, 0.9067], ["N", 0.1546, 0.9875, 0.9136], ["O", 0.3392, 0.6404, 0.9625], ["La", 0.1794, 0.9535, 0.7494], ["Ti", 0.4538, 0.4144, 0.7455], ["Ti", 0.3224, 0.8502, 0.6878], ["O", 0.8557, 0.1843, 0.9626], ["La", 0.6869, 0.7943, 0.7623], ["O", 0.3077, 0.3583, 0.8261], ["Ti", 0.8279, 0.2608, 0.8119], ["La", 0.8798, 0.7412, 0.865], ["O", 0.016, 0.5352, 0.6558], ["Ti", 0.1331, 0.1402, 0.9345], ["La", 0.5299, 0.7588, 0.8519]]}, "definitions": "The barrier for holes is the channel's valence edge less the insulator's, and that for electrons is the insulator's conduction edge less the channel's. By our own rule, the glass's valence edge passes over one filled level for every 20 anions, which in oxides usually puts it 0.2 to 0.7 eV under the highest, and with nitrogen can put it further. Its conduction edge passes over up to as many empty levels that are spread over fewer than ten atoms.", "run_times": ["r²SCAN and HSE06 on the channel's crystal (8 atoms): 8 s on 16 vCPUs (Intel Xeon).", "melt, quench and vibrations of the glass with PET-MAD, 6 runs (100 atoms): 874 to 1,607 s each on 4 vCPUs (Intel Xeon).", "r²SCAN relaxation of the glass in the DFT code, 6 runs (100 atoms): 153 to 764 s each on 16 vCPUs (AMD EPYC, Intel Xeon).", "levels of the glass in the DFT code, once with HSE06 and twice with dielectric-dependent PBE0, 6 runs (100 atoms): 286 to 585 s each on 16 vCPUs (AMD EPYC, Intel Xeon).", "melt and quench of the insulator on the channel with PET-MAD, 10 runs (271 atoms): 593 to 1,262 s each on 16 vCPUs (AMD EPYC, Intel Xeon).", "r²SCAN relaxation of the stack in the DFT code, 10 runs (367 atoms): 201 to 1,029 s each on 16 vCPUs (AMD EPYC, Intel Xeon)."]}